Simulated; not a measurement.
{"material": "amorphous Si₀.₇Mg₀.₃O₁.₇ on SiGe", "family": "amorphous insulators on silicon, germanium and other cubic channels", "design": {"channel": "SiGe", "host": "Si", "guest": "Mg", "share": 0.3, "nitrogen": 0}, "what": "one periodic stack of amorphous Si₀.₇Mg₀.₃O₁.₇ and SiGe(001), with two interfaces", "formula": "Mg15Ge44O101Si79", "method": "A stack is periodic, with two abrupt interfaces on SiGe(001), and has no native oxide, interlayer, hydrogen or fixed charge. The insulator has just enough extra anions to take the electrons of the faces' cut bonds. The channel is an unstrained, ordered cell of eight atoms, and not a random alloy. The insulator was melted and quenched between the faces by the learned potential PET-MAD, with every mass set to 25 u, under restraints that keep the channel whole, its back bonds free of anions, the anions apart and the film unpolarised. Then r²SCAN relaxed it for up to about eight steps at one k-point, with the channel's inner planes held, and lined up the two sides by the potentials at their atoms. The insulator's edges are medians over 6 cells of the glass alone, which PET-MAD quenched and r²SCAN relaxed. They are from PBE0 with 1/ε∞ of exact exchange, in one snapshot of PET-MAD's zero-point and 300 K vibrations. The channel's edges are HSE06's at r²SCAN's lattice, with the valence edge raised as spin–orbit coupling raises r²SCAN's. The code is our DFT code, but for the channel's lattice and spin–orbit shift and the glass's ε∞, which are VASP's.", "check_against_measurements": {"summary": "This method failed its check, against internal photoemission from one group on 12 channels and photoemission from seven groups on silicon. Between channels, a change in the insulator's conduction edge over the channel's valence edge was 0.68 eV off (root mean square), where 0.5 was allowed and predicting no change gives 0.70. A change of insulator was 0.69 eV off for electrons, against 0.64, and 0.87 for holes, against 0.92. Without silica, both were about twice as far off as predicting no change. Against internal photoemission, the conduction edges of insulators other than silica lay 0.5 eV too low on silicon, on average, and 0.5 eV too high on germanium. Barriers for holes were 0.7 eV too high on average, and Al₂O₃'s and HfO₂'s on silicon 0.9 to 2.3 eV too high. Nine of the alloy channels weren't compared, SiGe among them. The channel's gap, which the barrier for electrons subtracts, is unchecked, as are the density, the permittivity and the bonds.", "properties": {}}, "caveats": ["The potential feels no long-range field, and it sets where the ions near the interface end up, and so the interface's dipole. Melting eight pairs again in r²SCAN moved their mean barriers by up to 0.7 eV, and the standard errors leave that out.", "A stack has a gap if r²SCAN gives it over 0.3 eV at its one k-point. The others are averaged in, and the mean is unsound if they are the majority.", "By our own rule, a cell is partly crystallised if its cations' strongest Bragg peak is over half a perfect crystal's. Glassy ones have 0.15 to 0.4 of it, and some lie between.", "The hybrid's gaps of these glasses can miss those of real films by about 2 eV either way. Silica's is 9.9 eV against a measured 8.9 (Afanas'ev and Stesmans, 2000)."], "this_stack": {"electron_barrier_ev": 3.138, "hole_barrier_ev": 4.425, "r2scan_gap_at_one_k_point_ev": 0.817}, "mean_of_all_stacks": {"electron_barrier_ev": 2.66, "hole_barrier_ev": 4.903, "percent_with_a_gap": 100.0}, "partly_crystallised": false, "strongest_bragg_peak_of_the_cations": 0.157, "mean_atom_of_the_channel_faces": {"bonds_to_insulator_anions": 2.062, "bonds_to_insulator_cations": 0.062, "bonds_along_the_face": 0.0, "share_with_under_four_bonds": 0.062}, "largest_force_left_ev_angstrom": 0.105, "quench_ps": 14.1, "structure_from_learned_potential": {"lattice_angstrom": [[11.106, 0.0, 0.0], [0.0, 11.106, 0.0], [0.0, 0.0, 32.282]], "sites_fractional": [["Si", 0.0106, 0.0231, 0.4304], ["Ge", 0.2379, 0.2272, 0.419], ["Si", 0.0418, 0.5079, 0.4278], ["Ge", 0.2324, 0.7397, 0.4295], ["Si", 0.5716, 0.0215, 0.4571], ["Ge", 0.7185, 0.2537, 0.4345], ["Si", 0.5203, 0.527, 0.4266], ["Ge", 0.7313, 0.7302, 0.4266], ["Si", 0.1276, 0.3762, 0.3804], ["Ge", 0.3974, 0.1011, 0.3896], ["Si", 0.1118, 0.8786, 0.3879], ["Ge", 0.383, 0.6373, 0.3859], ["Si", 0.6164, 0.3824, 0.3851], ["Ge", 0.8696, 0.1328, 0.3901], ["Si", 0.6143, 0.8919, 0.3937], ["Ge", 0.8883, 0.6198, 0.3892], ["Si", 0.9975, 0.2497, 0.3435], ["Ge", 0.2485, 0.0, 0.3452], ["Si", 0.0005, 0.7496, 0.3444], ["Ge", 0.2559, 0.5069, 0.3427], ["Si", 0.4981, 0.2467, 0.3447], ["Ge", 0.7454, 0.002, 0.3466], ["Si", 0.5068, 0.7627, 0.3451], ["Ge", 0.7529, 0.5008, 0.3446], ["Si", 0.1223, 0.125, 0.301], ["Ge", 0.3778, 0.375, 0.301], ["Si", 0.1223, 0.625, 0.301], ["Ge", 0.3778, 0.875, 0.301], ["Si", 0.6223, 0.125, 0.301], ["Ge", 0.8778, 0.375, 0.301], ["Si", 0.6223, 0.625, 0.301], ["Ge", 0.8778, 0.875, 0.301], ["Si", 0.0027, 0.0, 0.258], ["Ge", 0.2472, 0.25, 0.258], ["Si", 0.0027, 0.5, 0.258], ["Ge", 0.2472, 0.75, 0.258], ["Si", 0.5027, 0.0, 0.258], ["Ge", 0.7472, 0.25, 0.258], ["Si", 0.5027, 0.5, 0.258], ["Ge", 0.7472, 0.75, 0.258], ["Si", 0.1223, 0.375, 0.215], ["Ge", 0.3778, 0.125, 0.215], ["Si", 0.1223, 0.875, 0.215], ["Ge", 0.3778, 0.625, 0.215], ["Si", 0.6223, 0.375, 0.215], ["Ge", 0.8778, 0.125, 0.215], ["Si", 0.6223, 0.875, 0.215], ["Ge", 0.8778, 0.625, 0.215], ["Si", 0.0027, 0.25, 0.172], ["Ge", 0.2472, 0.0, 0.172], ["Si", 0.0027, 0.75, 0.172], ["Ge", 0.2472, 0.5, 0.172], ["Si", 0.5027, 0.25, 0.172], ["Ge", 0.7472, 0.0, 0.172], ["Si", 0.5027, 0.75, 0.172], ["Ge", 0.7472, 0.5, 0.172], ["Si", 0.1223, 0.125, 0.129], ["Ge", 0.3778, 0.375, 0.129], ["Si", 0.1223, 0.625, 0.129], ["Ge", 0.3778, 0.875, 0.129], ["Si", 0.6223, 0.125, 0.129], ["Ge", 0.8778, 0.375, 0.129], ["Si", 0.6223, 0.625, 0.129], ["Ge", 0.8778, 0.875, 0.129], ["Si", 0.0031, 0.9983, 0.0877], ["Ge", 0.2491, 0.2494, 0.0858], ["Si", 0.0062, 0.4994, 0.087], ["Ge", 0.2555, 0.7384, 0.0855], ["Si", 0.5039, 0.0019, 0.0854], ["Ge", 0.7459, 0.2462, 0.0859], ["Si", 0.5006, 0.4943, 0.0825], ["Ge", 0.7472, 0.7504, 0.0856], ["Si", 0.1238, 0.3749, 0.0431], ["Ge", 0.4023, 0.1532, 0.0429], ["Si", 0.1204, 0.8673, 0.0482], ["Ge", 0.3793, 0.6136, 0.0351], ["Si", 0.6114, 0.3549, 0.0403], ["Ge", 0.8885, 0.1277, 0.0453], ["Si", 0.6224, 0.8715, 0.0414], ["Ge", 0.8874, 0.6307, 0.0457], ["Si", 0.977, 0.2801, 0.0028], ["Ge", 0.2574, 0.0058, 0.0174], ["Si", 0.0343, 0.7248, 0.0023], ["Ge", 0.2249, 0.4971, 0.9894], ["Si", 0.5786, 0.2285, 0.9772], ["Ge", 0.7586, 0.0051, 0.003], ["Si", 0.4632, 0.788, 0.0002], ["Ge", 0.7614, 0.4865, 0.0113], ["O", 0.598, 0.4091, 0.7058], ["O", 0.1209, 0.2622, 0.8896], ["O", 0.8662, 0.6272, 0.8653], ["O", 0.6243, 0.6173, 0.4442], ["Mg", 0.5942, 0.6421, 0.6167], ["Mg", 0.7525, 0.7705, 0.8817], ["Mg", 0.2773, 0.4743, 0.4875], ["O", 0.0981, 0.0572, 0.592], ["O", 0.9767, 0.2439, 0.5196], ["O", 0.8815, 0.1836, 0.8923], ["O", 0.4534, 0.198, 0.9534], ["Si", 0.0454, 0.0453, 0.7238], ["O", 0.8975, 0.1757, 0.6294], ["Si", 0.9517, 0.9094, 0.9335], ["O", 0.5536, 0.9564, 0.8109], ["O", 0.1569, 0.4832, 0.5293], ["O", 0.3607, 0.8863, 0.0096], ["O", 0.0377, 0.0105, 0.7733], ["Si", 0.8782, 0.698, 0.6546], ["O", 0.531, 0.7188, 0.8119], ["O", 0.8234, 0.7557, 0.6968], ["O", 0.1245, 0.625, 0.9839], ["Si", 0.1124, 0.3028, 0.7329], ["O", 0.5952, 0.89, 0.6882], ["Si", 0.8192, 0.9115, 0.4932], ["O", 0.3441, 0.4351, 0.6127], ["O", 0.0142, 0.2455, 0.9568], ["Si", 0.9068, 0.357, 0.4992], ["O", 0.6188, 0.6747, 0.8914], ["O", 0.3716, 0.2101, 0.6643], ["O", 0.9851, 0.41, 0.4595], ["O", 0.2159, 0.2119, 0.5533], ["O", 0.3402, 0.5216, 0.6873], ["O", 0.2512, 0.8467, 0.9162], ["O", 0.7002, 0.9914, 0.479], ["Mg", 0.0008, 0.218, 0.5852], ["O", 0.7749, 0.6893, 0.6203], ["O", 0.4408, 0.4591, 0.461], ["O", 0.5507, 0.6561, 0.6897], ["O", 0.9246, 0.4932, 0.74], ["O", 0.0143, 0.3042, 0.7708], ["O", 0.9097, 0.7085, 0.7687], ["Si", 0.9831, 0.2729, 0.9071], ["Si", 0.8268, 0.1103, 0.6646], ["Si", 0.1387, 0.9373, 0.8016], ["O", 0.6788, 0.9466, 0.8812], ["O", 0.1546, 0.5922, 0.4475], ["Si", 0.5846, 0.5486, 0.7233], ["O", 0.7148, 0.1896, 0.6863], ["Si", 0.941, 0.4577, 0.6912], ["Si", 0.1054, 0.7053, 0.6099], ["O", 0.3643, 0.8244, 0.6757], ["O", 0.383, 0.6545, 0.8927], ["Si", 0.4897, 0.7948, 0.6974], ["O", 0.9914, 0.7794, 0.6353], ["O", 0.9098, 0.8531, 0.8906], ["O", 0.4523, 0.9826, 0.4825], ["Si", 0.4317, 0.1508, 0.6252], ["Si", 0.2259, 0.0743, 0.5691], ["Mg", 0.7684, 0.8411, 0.5883], ["O", 0.484, 0.2524, 0.5932], ["Si", 0.2285, 0.3604, 0.8943], ["Si", 0.1952, 0.5749, 0.8364], ["O", 0.8653, 0.4293, 0.8192], ["O", 0.6533, 0.1009, 0.9759], ["O", 0.0903, 0.571, 0.799], ["O", 0.909, 0.4691, 0.5319], ["Si", 0.3494, 0.9012, 0.5088], ["O", 0.1167, 0.1219, 0.4439], ["O", 0.5204, 0.4782, 0.9224], ["Si", 0.5116, 0.5838, 0.8873], ["Mg", 0.1372, 0.1955, 0.4998], ["O", 0.7645, 0.9853, 0.6429], ["O", 0.9116, 0.0674, 0.7038], ["O", 0.2846, 0.8086, 0.4755], ["O", 0.0715, 0.8035, 0.8082], ["O", 0.8341, 0.9074, 0.5413], ["Si", 0.0538, 0.6946, 0.7737], ["O", 0.7732, 0.3237, 0.481], ["O", 0.4695, 0.7868, 0.9507], ["O", 0.1301, 0.1646, 0.7202], ["O", 0.7235, 0.4403, 0.8829], ["O", 0.2563, 0.9227, 0.7752], ["O", 0.3542, 0.2882, 0.8881], ["O", 0.9501, 0.4152, 0.897], ["Si", 0.4569, 0.5954, 0.805], ["Si", 0.0345, 0.4952, 0.5573], ["Si", 0.5489, 0.9726, 0.8615], ["O", 0.4972, 0.5124, 0.8428], ["Si", 0.5636, 0.835, 0.7838], ["O", 0.0733, 0.9887, 0.9279], ["O", 0.8167, 0.3963, 0.6764], ["Si", 0.7239, 0.3235, 0.7056], ["O", 0.8011, 0.7779, 0.4731], ["Si", 0.8549, 0.4829, 0.8661], ["O", 0.34, 0.0534, 0.6005], ["O", 0.9708, 0.7996, 0.9659], ["Si", 0.7862, 0.7214, 0.7438], ["O", 0.467, 0.8143, 0.7466], ["O", 0.4156, 0.6577, 0.6193], ["O", 0.0571, 0.3711, 0.6914], ["O", 0.7079, 0.5958, 0.7443], ["O", 0.2274, 0.4316, 0.9391], ["Mg", 0.2529, 0.5502, 0.7417], ["O", 0.8705, 0.3759, 0.9988], ["O", 0.7231, 0.5321, 0.9605], ["O", 0.1542, 0.6628, 0.8711], ["O", 0.4443, 0.883, 0.8765], ["O", 0.5774, 0.1755, 0.4579], ["Si", 0.4676, 0.3965, 0.5832], ["O", 0.2461, 0.0024, 0.5245], ["Si", 0.8933, 0.3864, 0.7735], ["O", 0.3098, 0.6073, 0.8031], ["O", 0.401, 0.3921, 0.5377], ["O", 0.7013, 0.8208, 0.7666], ["O", 0.0306, 0.6341, 0.5743], ["Mg", 0.2423, 0.8517, 0.721], ["O", 0.9403, 0.9723, 0.4708], ["Si", 0.3245, 0.5634, 0.6394], ["O", 0.6628, 0.3019, 0.944], ["O", 0.1119, 0.9457, 0.695], ["O", 0.5107, 0.1082, 0.8782], ["Mg", 0.09, 0.9386, 0.6354], ["O", 0.5979, 0.8442, 0.609], ["O", 0.1471, 0.6983, 0.7355], ["Mg", 0.7502, 0.0896, 0.9101], ["O", 0.1898, 0.8205, 0.6032], ["O", 0.7754, 0.3189, 0.753], ["Si", 0.4033, 0.1654, 0.907], ["Mg", 0.0049, 0.7331, 0.8624], ["O", 0.0569, 0.3898, 0.5912], ["O", 0.8383, 0.9853, 0.9534], ["O", 0.2241, 0.4433, 0.8534], ["Mg", 0.4487, 0.2969, 0.4879], ["O", 0.4055, 0.8355, 0.5467], ["O", 0.5437, 0.065, 0.6358], ["Si", 0.6212, 0.9477, 0.6433], ["Si", 0.6609, 0.4409, 0.9275], ["Mg", 0.2293, 0.3742, 0.5712], ["O", 0.9534, 0.5772, 0.6644], ["O", 0.239, 0.3693, 0.7419], ["Si", 0.3849, 0.7917, 0.909], ["O", 0.5764, 0.4816, 0.593], ["O", 0.1846, 0.6044, 0.6339], ["O", 0.2705, 0.2889, 0.4701], ["O", 0.2924, 0.0728, 0.9127], ["Si", 0.1938, 0.9733, 0.8991], ["Mg", 0.3721, 0.8253, 0.6049], ["O", 0.4798, 0.5395, 0.7587], ["O", 0.1579, 0.9787, 0.8503], ["Mg", 0.3595, 0.347, 0.6966]]}, "structure_after_r2scan": {"lattice_angstrom": [[11.106, 0.0, 0.0], [0.0, 11.106, 0.0], [0.0, 0.0, 32.282]], "sites_fractional": [["Si", 0.0137, 0.0229, 0.4304], ["Ge", 0.2405, 0.2257, 0.4178], ["Si", 0.0438, 0.5045, 0.4273], ["Ge", 0.2334, 0.7373, 0.4282], ["Si", 0.5799, 0.0155, 0.4562], ["Ge", 0.7204, 0.2532, 0.433], ["Si", 0.5236, 0.5265, 0.4259], ["Ge", 0.7357, 0.7295, 0.4276], ["Si", 0.1295, 0.3741, 0.3799], ["Ge", 0.3967, 0.0972, 0.3895], ["Si", 0.1133, 0.877, 0.3878], ["Ge", 0.3833, 0.6361, 0.3856], ["Si", 0.6162, 0.3798, 0.3842], ["Ge", 0.871, 0.1324, 0.3904], ["Si", 0.6216, 0.8895, 0.3944], ["Ge", 0.8885, 0.6187, 0.3899], ["Si", 0.9971, 0.2499, 0.3432], ["Ge", 0.2473, 0.9996, 0.3444], ["Si", 1.0, 0.7487, 0.3443], ["Ge", 0.2559, 0.5063, 0.3421], ["Si", 0.4954, 0.2444, 0.3442], ["Ge", 0.7468, 0.0016, 0.3461], ["Si", 0.5075, 0.7636, 0.3453], ["Ge", 0.7531, 0.4996, 0.3444], ["Si", 0.1223, 0.125, 0.301], ["Ge", 0.3778, 0.375, 0.301], ["Si", 0.1223, 0.625, 0.301], ["Ge", 0.3778, 0.875, 0.301], ["Si", 0.6223, 0.125, 0.301], ["Ge", 0.8778, 0.375, 0.301], ["Si", 0.6223, 0.625, 0.301], ["Ge", 0.8778, 0.875, 0.301], ["Si", 0.0027, 0.0, 0.258], ["Ge", 0.2472, 0.25, 0.258], ["Si", 0.0027, 0.5, 0.258], ["Ge", 0.2472, 0.75, 0.258], ["Si", 0.5027, 0.0, 0.258], ["Ge", 0.7472, 0.25, 0.258], ["Si", 0.5027, 0.5, 0.258], ["Ge", 0.7472, 0.75, 0.258], ["Si", 0.1223, 0.375, 0.215], ["Ge", 0.3778, 0.125, 0.215], ["Si", 0.1223, 0.875, 0.215], ["Ge", 0.3778, 0.625, 0.215], ["Si", 0.6223, 0.375, 0.215], ["Ge", 0.8778, 0.125, 0.215], ["Si", 0.6223, 0.875, 0.215], ["Ge", 0.8778, 0.625, 0.215], ["Si", 0.0027, 0.25, 0.172], ["Ge", 0.2472, 0.0, 0.172], ["Si", 0.0027, 0.75, 0.172], ["Ge", 0.2472, 0.5, 0.172], ["Si", 0.5027, 0.25, 0.172], ["Ge", 0.7472, 0.0, 0.172], ["Si", 0.5027, 0.75, 0.172], ["Ge", 0.7472, 0.5, 0.172], ["Si", 0.1223, 0.125, 0.129], ["Ge", 0.3778, 0.375, 0.129], ["Si", 0.1223, 0.625, 0.129], ["Ge", 0.3778, 0.875, 0.129], ["Si", 0.6223, 0.125, 0.129], ["Ge", 0.8778, 0.375, 0.129], ["Si", 0.6223, 0.625, 0.129], ["Ge", 0.8778, 0.875, 0.129], ["Si", 0.003, 0.9971, 0.0881], ["Ge", 0.2497, 0.2494, 0.0866], ["Si", 0.0059, 0.4996, 0.0866], ["Ge", 0.2558, 0.7379, 0.0854], ["Si", 0.5027, 0.0017, 0.085], ["Ge", 0.7467, 0.2458, 0.0854], ["Si", 0.4998, 0.4929, 0.0818], ["Ge", 0.7474, 0.7507, 0.086], ["Si", 0.1258, 0.3737, 0.0431], ["Ge", 0.404, 0.1591, 0.0419], ["Si", 0.1191, 0.8666, 0.0476], ["Ge", 0.3808, 0.6154, 0.0341], ["Si", 0.6136, 0.3547, 0.0385], ["Ge", 0.891, 0.1269, 0.0448], ["Si", 0.6236, 0.8717, 0.0407], ["Ge", 0.8863, 0.6317, 0.0451], ["Si", 0.9793, 0.2799, 0.0029], ["Ge", 0.2732, 0.9981, 0.0261], ["Si", 0.034, 0.7236, 0.002], ["Ge", 0.225, 0.4981, 0.9904], ["Si", 0.5857, 0.2296, 0.9755], ["Ge", 0.7601, 0.0057, 0.0033], ["Si", 0.4655, 0.789, 0.9997], ["Ge", 0.7644, 0.4864, 0.0098], ["O", 0.598, 0.4053, 0.7042], ["O", 0.1271, 0.2612, 0.8903], ["O", 0.8729, 0.6255, 0.8654], ["O", 0.6267, 0.6171, 0.4436], ["Mg", 0.5992, 0.6423, 0.6125], ["Mg", 0.7577, 0.7681, 0.8822], ["Mg", 0.2859, 0.4746, 0.4879], ["O", 0.1039, 0.0547, 0.5903], ["O", 0.9729, 0.2431, 0.5201], ["O", 0.8902, 0.1781, 0.8915], ["O", 0.4603, 0.1974, 0.9522], ["Si", 0.0468, 0.0414, 0.7239], ["O", 0.9047, 0.1661, 0.6302], ["Si", 0.9554, 0.9074, 0.9335], ["O", 0.5599, 0.9503, 0.8108], ["O", 0.1594, 0.4728, 0.5281], ["O", 0.3604, 0.8887, 0.0012], ["O", 0.0415, 0.0091, 0.7736], ["Si", 0.8811, 0.6945, 0.6523], ["O", 0.5336, 0.7119, 0.8107], ["O", 0.8268, 0.7457, 0.6954], ["O", 0.1234, 0.6232, 0.9833], ["Si", 0.1121, 0.2995, 0.7307], ["O", 0.5954, 0.8868, 0.6882], ["Si", 0.8258, 0.9104, 0.4935], ["O", 0.3493, 0.436, 0.6115], ["O", 0.0164, 0.245, 0.9568], ["Si", 0.907, 0.3573, 0.4988], ["O", 0.6243, 0.6699, 0.889], ["O", 0.3652, 0.2106, 0.6623], ["O", 0.9934, 0.404, 0.46], ["O", 0.2206, 0.208, 0.5503], ["O", 0.3451, 0.5206, 0.6867], ["O", 0.2599, 0.8435, 0.9168], ["O", 0.7087, 0.9914, 0.479], ["Mg", 0.0018, 0.2126, 0.5846], ["O", 0.777, 0.6932, 0.6181], ["O", 0.4477, 0.4585, 0.4612], ["O", 0.552, 0.6537, 0.6907], ["O", 0.9289, 0.4922, 0.7368], ["O", 0.0145, 0.3026, 0.7685], ["O", 0.9105, 0.7036, 0.7683], ["Si", 0.9885, 0.2703, 0.9068], ["Si", 0.8293, 0.1055, 0.6653], ["Si", 0.1414, 0.9345, 0.802], ["O", 0.6829, 0.9446, 0.8817], ["O", 0.1548, 0.5908, 0.4469], ["Si", 0.5856, 0.5439, 0.723], ["O", 0.7178, 0.1864, 0.686], ["Si", 0.9422, 0.4536, 0.6881], ["Si", 0.1111, 0.7035, 0.6092], ["O", 0.3652, 0.8199, 0.6758], ["O", 0.3882, 0.6501, 0.8928], ["Si", 0.4903, 0.7912, 0.6978], ["O", 0.996, 0.7761, 0.6345], ["O", 0.9134, 0.8544, 0.8901], ["O", 0.4622, 0.9759, 0.4826], ["Si", 0.4317, 0.1508, 0.6246], ["Si", 0.2308, 0.0706, 0.5665], ["Mg", 0.7696, 0.8512, 0.5891], ["O", 0.4881, 0.2518, 0.5933], ["Si", 0.2336, 0.3602, 0.8951], ["Si", 0.1982, 0.5742, 0.8361], ["O", 0.8706, 0.4324, 0.817], ["O", 0.6573, 0.1003, 0.9749], ["O", 0.092, 0.5691, 0.7992], ["O", 0.9116, 0.4699, 0.5313], ["Si", 0.3578, 0.8936, 0.5075], ["O", 0.118, 0.1236, 0.4441], ["O", 0.5283, 0.4747, 0.9219], ["Si", 0.5163, 0.5794, 0.8867], ["Mg", 0.1346, 0.2131, 0.4978], ["O", 0.7634, 0.9833, 0.6429], ["O", 0.9111, 0.062, 0.705], ["O", 0.2909, 0.8054, 0.4735], ["O", 0.0716, 0.8018, 0.8074], ["O", 0.841, 0.9097, 0.5419], ["Si", 0.0547, 0.6917, 0.7736], ["O", 0.775, 0.3263, 0.4792], ["O", 0.4815, 0.7779, 0.9501], ["O", 0.1309, 0.1608, 0.719], ["O", 0.7286, 0.437, 0.8802], ["O", 0.2586, 0.9197, 0.7755], ["O", 0.3588, 0.2877, 0.8878], ["O", 0.9543, 0.4116, 0.8954], ["Si", 0.4591, 0.5889, 0.8046], ["Si", 0.0387, 0.4912, 0.5566], ["Si", 0.5534, 0.9691, 0.8613], ["O", 0.4984, 0.5064, 0.8425], ["Si", 0.5664, 0.8293, 0.7834], ["O", 0.0797, 0.9826, 0.9291], ["O", 0.8158, 0.3939, 0.6745], ["Si", 0.7247, 0.3213, 0.7044], ["O", 0.8041, 0.7757, 0.4746], ["Si", 0.8606, 0.4813, 0.8645], ["O", 0.3446, 0.0529, 0.5987], ["O", 0.9699, 0.793, 0.9644], ["Si", 0.7882, 0.7138, 0.7426], ["O", 0.4672, 0.8129, 0.7468], ["O", 0.4218, 0.6568, 0.6188], ["O", 0.056, 0.3641, 0.6885], ["O", 0.7108, 0.5876, 0.7436], ["O", 0.2335, 0.431, 0.94], ["Mg", 0.2538, 0.5479, 0.7406], ["O", 0.8726, 0.3745, 0.9983], ["O", 0.734, 0.529, 0.9578], ["O", 0.1608, 0.6662, 0.87], ["O", 0.4506, 0.8772, 0.8761], ["O", 0.5828, 0.1702, 0.4559], ["Si", 0.4719, 0.3952, 0.5819], ["O", 0.2559, 0.993, 0.5241], ["Si", 0.8959, 0.3876, 0.7713], ["O", 0.3124, 0.6025, 0.8022], ["O", 0.4039, 0.3879, 0.5368], ["O", 0.702, 0.8136, 0.7645], ["O", 0.0401, 0.6307, 0.5732], ["Mg", 0.2439, 0.8498, 0.721], ["O", 0.9467, 0.9686, 0.4708], ["Si", 0.3302, 0.5631, 0.6389], ["O", 0.6715, 0.2987, 0.9417], ["O", 0.1123, 0.9421, 0.6947], ["O", 0.5121, 0.1046, 0.8769], ["Mg", 0.095, 0.9379, 0.6345], ["O", 0.5957, 0.8479, 0.6085], ["O", 0.1482, 0.6955, 0.7353], ["Mg", 0.7572, 0.0873, 0.9099], ["O", 0.1951, 0.8188, 0.6024], ["O", 0.7768, 0.3207, 0.7516], ["Si", 0.4071, 0.1637, 0.9063], ["Mg", 0.0095, 0.7334, 0.8626], ["O", 0.0596, 0.3853, 0.5906], ["O", 0.8432, 0.9837, 0.9541], ["O", 0.2258, 0.4439, 0.8545], ["Mg", 0.4524, 0.2938, 0.486], ["O", 0.4121, 0.8225, 0.5447], ["O", 0.5429, 0.0668, 0.6379], ["Si", 0.6191, 0.9479, 0.644], ["Si", 0.6693, 0.4382, 0.9254], ["Mg", 0.2329, 0.3682, 0.5714], ["O", 0.9532, 0.5701, 0.6596], ["O", 0.2372, 0.3684, 0.7396], ["Si", 0.3925, 0.7871, 0.9093], ["O", 0.5815, 0.4803, 0.5906], ["O", 0.1901, 0.6037, 0.6339], ["O", 0.275, 0.2909, 0.4683], ["O", 0.2961, 0.0716, 0.9123], ["Si", 0.1999, 0.9688, 0.8999], ["Mg", 0.3783, 0.8234, 0.6031], ["O", 0.4823, 0.5313, 0.7586], ["O", 0.1607, 0.9722, 0.8512], ["Mg", 0.361, 0.3456, 0.696]]}, "definitions": "The barrier for holes is the channel's valence edge less the insulator's, and that for electrons is the insulator's conduction edge less the channel's. By our own rule, the glass's valence edge passes over one filled level for every 20 anions, which in oxides usually puts it 0.2 to 0.7 eV under the highest, and with nitrogen can put it further. Its conduction edge passes over up to as many empty levels that are spread over fewer than ten atoms.", "run_times": ["r²SCAN and HSE06 on the channel's crystal in our DFT code (8 atoms): 40 s on 16 vCPUs (AMD EPYC).", "melt, quench and vibrations of the glass with PET-MAD, 6 runs (119 atoms): 2,478 to 2,575 s each on 4 vCPUs (AMD EPYC).", "r²SCAN relaxation of the glass in our DFT code, 6 runs (119 atoms): 84 to 289 s each on 16 vCPUs (AMD EPYC).", "levels of the glass in our DFT code, once with HSE06 and twice with dielectric-dependent PBE0, 6 runs (119 atoms): 257 to 471 s each on 16 vCPUs (AMD EPYC, Intel Xeon).", "melt and quench of the insulator on the channel with PET-MAD, 10 runs (239 atoms): 712 to 1,628 s each on 16 vCPUs (AMD EPYC, Intel Xeon).", "r²SCAN relaxation of the stack in our DFT code, 10 runs (239 atoms): 138 to 617 s each on 16 vCPUs (AMD EPYC, Intel Xeon)."]}